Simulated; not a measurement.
{"formula": "NaZn(SO4)F", "space_group": "C2/c", "property": "lattice thermal conductivity", "of": {"temperature_K": 300}, "method": {"name": "the phonons' Boltzmann equation with three-phonon, four-phonon and isotope scattering, and wave-like tunnelling between branches, on forces from r²SCAN", "program": "The DFT code, phono3py 4.13 and FourPhonon 1.3, with our own scripts for the force constants", "known_error": "In our tests near 300 K, some in PBEsol, crystals that were too anharmonic for this method or had imaginary modes came out at 0.3 to 4 times the measured value."}, "notes": ["The crystal is taken as perfectly ordered, and any mixing of its elements on one kind of site, as in a solid solution, would usually lower the conductivity, and greatly if their masses differ widely.", "Wavevectors q are in the reciprocal axes of the conventional cell. After ≡ comes the shortest equivalent one.", "The remaining notes are on the crystal's structure and ground state.", "The gap in r²SCAN is typically 20 to 30% too narrow, by our tests."], "caution": "Some of these results are doubtful; see the notes after them.", "values": {"conductivity_W_per_m_K": null}, "structure": {"cell": {"a": 6.638, "b": 8.617, "c": 7.083, "beta": 114.08}, "sites": [["Na", "4e", 0, 0.3356, 0.25], ["Zn", "4a", 0, 0, 0], ["S", "4e", 0, 0.6799, 0.25], ["O", "8f", 0.1067, 0.2216, 0.6446], ["O", "8f", 0.1654, 0.4218, 0.9054], ["F", "4e", 0, 0.0852, 0.25]], "relaxed_in": "r²SCAN", "starting_structure": "a calculated one from the Materials Project"}, "ground_state": {"method": "r²SCAN", "program": "dft", "energy_above_hull_meV_per_atom": 0, "magnetic_order": "none"}, "notes_on_the_results": {"notes": ["The conductivity isn't settled, since at 300 K the calculated widths of its phonons are on average 21.3% of their frequencies, counting none as over 100%, and we trust this perturbation theory only up to 8%. Without four-phonon scattering, whose calculated rates are unsure once they are so high, the mean width would be 10.5%. The fitted force constants give no imaginary phonon.", "The solution itself came to 0.84 W/(m K), as a mean over directions. That and the figures below may be far off, and count as no values. In our tests, crystals that were too anharmonic mostly came out at 0.4 to 0.9 times their measured conductivities, but CuI at 4 times. The force constants were fitted to the forces in 86 randomly displaced supercells, with Born charges found by perturbation theory with r²SCAN.", "By direction, the solution came to 0.78 W/(m K) along a, 0.89 along b and 0.86 along c.", "The heat capacity is 2.56 MJ/(m³ K). In displacements as large as classical thermal motion's, the cubic forces are 14% of the harmonic ones. The strongest bonds set that figure, which says little of a loosely held atom. Over all the modes, most of which carry little heat, the phonons' widths are on average 21.3% of their frequencies, and would be 10.5% without four-phonon scattering. Four-phonon collisions make 33% of the scattering of those that carry the heat.", "Half of the heat is carried by phonons below 158 cm⁻¹, and nine tenths below 525, in a spectrum that reaches 1191 and whose widest gap runs from 625 to 978. Half is carried by free paths of over 0.44 nm, in modes that hold 10% of the heat capacity. Half is carried by phonons that are faster than 1.6 km/s, and half by those that live longer than 0.30 ps. These medians follow whichever modes still carry the heat, so more scattering can raise them.", "By frequency, in steps of 100 cm⁻¹ from zero, the shares of the heat are 30, 30, 14, 5, 5, 10 and 2%, with 3% above 700. By branch, counted from the lowest at each wavevector, the first 6 carry 3, 1, 7, 7, 11 and 6%, and the other 42 together 65%.", "These are the 8 modes with the largest shares of the heat on this mesh of 490 wavevectors, each with its number of equivalent wavevectors, its frequency, speed and lifetime, and their joint share: branch 5 at q = (0, 1/5, 1/7), ×4, 59 cm⁻¹, 5.4 km/s, 1.0 ps, 3.5%; branch 1 at q = (1/7, 0, 0), ×2, 20 cm⁻¹, 2.6 km/s, 2.7 ps, 1.2%; branch 1 at q = (1/7, 1/5, 0), ×4, 27 cm⁻¹, 2.4 km/s, 1.2 ps, 0.8%; branch 6 at q = (0, 2/5, 1/7), ×4, 99 cm⁻¹, 4.2 km/s, 0.43 ps, 0.7%; branch 5 at q = (1/7, 0, 1/7), ×2, 67 cm⁻¹, 4.8 km/s, 0.44 ps, 0.5%; branch 6 at q = (2/7, 1/5, 0), ×4, 93 cm⁻¹, 3.8 km/s, 0.34 ps, 0.4%; branch 4 at q = (1/7, 0, 0), ×2, 43 cm⁻¹, 5.3 km/s, 0.23 ps, 0.4%; branch 5 at q = (0, 1/5, 0), ×2, 52 cm⁻¹, 6.6 km/s, 0.13 ps, 0.4%. The modes nearest Γ also stand for the longer waves that the mesh misses, so their shares, and those of the lowest frequencies, depend on the mesh. The four-phonon rates are sampled at random, so the lifetime and share of a mode that is scattered mostly that way can be far off.", "It would be 35% higher without four-phonon scattering, the same with one isotope of each element, and the same by relaxation times, which treat every collision as resisting the flow. Tunnelling between modes gives 71% of it, or 0.60 W/(m K), which is left out of the shares of the heat above. In grains of 100 nm, whose walls scatter every phonon, it is 0.84 W/(m K), or 100% as much. That includes 0.60 W/(m K) of tunnelling, which was calculated again with the walls' scattering added to the modes' widths. Of the heat in those grains, tunnelling aside, half is carried below 159 cm⁻¹ and nine tenths below 525, and the lowest three branches carry 11%. With tunnelling, the conductivity within such a grain is 0.78 W/(m K) along a, 0.88 along b and 0.86 along c. Tunnelling isn't calculated again for the mean values without four-phonon scattering and with one isotope of each element, but is held at 0.60 W/(m K).", "By the fitted force constants, the lowest optical mode at Γ is 28 cm⁻¹, moving the atoms mostly along c, with 82% of its kinetic energy on Na and 11% on Zn; and the lowest mode of the waves that double the cell, at the zone-boundary point q = (1, 0, 0) ≡ (0, 1, 0), is 7 cm⁻¹, moving the atoms mostly along c, with 81% of its kinetic energy on Na and 10% on Zn. Under 40 cm⁻¹ the fit can be off by tens of cm⁻¹, and can hide a weak instability. A mode can be low because its atoms are heavy, so these shares needn't show which atom is held most loosely.", "At 300 K its phonons are strongly damped. Heat then also shifts their frequencies, which is left out, and can change the value by a third or more. The widths and the four-phonon share may be too high, and the conductivity too low, since the crystal has stiff bonds, with phonons up to 1191 cm⁻¹, and where such bonds swing, as in a molecular ion, this method can overstate four-phonon scattering.", "Its harmonic spectrum, by frozen waves, leaves it unsettled whether any mode is imaginary. The lowest came out at 14i cm⁻¹ at the zone-boundary point q = (1, 0, 0) ≡ (0, 1, 0)."]}, "run_times": {"this_property": ["Drawing of randomly displaced supercells: 2 s on 4 vCPUs (AMD EPYC).", "r²SCAN single point, 70 runs: from 6 s (80 atoms, 2×2×2 k-mesh) to 17 s (80 atoms, 12 k-points) on 16 vCPUs (AMD EPYC), summing to 12 min.", "r²SCAN single point, 20 runs: from 12 s (48 atoms, 2×2×2 k-mesh) to 20 s (80 atoms, 3 k-points) on 4 vCPUs (AMD EPYC), summing to 5.5 min.", "r²SCAN DFPT permittivity and Born charges with their ground state (16 atoms, 48 k-points, further k-points of its own for the field's response): 9 s on 16 vCPUs (AMD EPYC).", "phono3py and FourPhonon, phonon Boltzmann transport with three-phonon scattering and randomly sampled four-phonon processes, after a fit of force constants to given forces (16 atoms, 490 three-phonon q-points): 7.2 min on 16 vCPUs (AMD EPYC).", "Together these used 5.4 vCPU-hours."]}}